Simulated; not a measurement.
{"formula": "CaMg5Pd2", "space_group": "Immm", "property": "Bader charges", "method": {"name": "r²SCAN, with Bader's analysis of the density", "program": "our DFT code", "known_error": "In our tests on over 100 crystals, our DFT code's and VASP's mean charges of an element differed by 0.01 e in the median, and by about 0.3 e at most, in perchlorates, where our DFT code's match a calculation with all the electrons."}, "notes": ["A Bader charge is not an oxidation state: in a salt it's usually smaller, and in an alloy it also counts how the atoms share the space.", "Our own script averages the atoms' charges, and gives any maximum of the density on a bond between two like atoms of a non-metal or metalloid to those atoms.", "Electrons between the atoms, as in an electride, count as an atom's unless the density has a maximum there."], "values": {"mean_charges_e": {"Ca": 1.4, "Mg": 1.18, "Pd": -3.64}, "mean_basin_volumes_Å3": {"Ca": 16.5, "Mg": 11.2, "Pd": 51.4}}, "structure": {"cell": {"a": 4.265, "b": 8.214, "c": 10.001}, "sites": [["Ca", "2a", 0, 0, 0], ["Mg", "2d", 0.5, 0, 0.5], ["Mg", "8l", 0, 0.1837, 0.3355], ["Pd", "4j", 0.5, 0, 0.2385]], "relaxed_in": "r²SCAN", "starting_structure": "a calculated one from the Alexandria database"}, "ground_state": {"method": "r²SCAN", "program": "our DFT code", "energy_above_hull_meV_per_atom": 40, "magnetic_order": "none"}, "run_times": {"this_property": ["Our DFT code, r²SCAN single point with Bader charges (8 atoms, 540 k-points): 21 s on 4 vCPUs (AMD EPYC)."]}}